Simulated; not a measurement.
{"formula": "Rh2O3", "space_group": "Pbcn", "property": "Seebeck coefficient against doping and temperature", "of": {"carriers": "holes"}, "method": {"name": "Boltzmann equation at a constant relaxation time, on r²SCAN's bands with spin–orbit coupling", "program": "The DFT code and BoltzTraP2 26.3.1", "known_error": "In our tests on 18 doped crystals with gaps under 1 eV in r²SCAN, it missed 76 measured coefficients by 24 μV/K in the median, and nine in ten by under 100."}, "notes": ["BoltzTraP2 interpolated the bands from 143 k-points that symmetry leaves distinct, and misses further points near the edges by about 1 meV.", "Each mass is that of one parabolic band with as many holes and the same conductivity or Seebeck coefficient. Those are of the holes alone, and count the undoped crystal's own among them.", "The values without an axis are for grains of all orientations side by side.", "While one sign of carrier conducts, the coefficient depends on how the relaxation time changes with energy, and not on its length. The second set of values has scattering in proportion to the density of states, which in doped crystals missed measurements by more, nearly always falling short, and sometimes had the wrong sign.", "Doping only moves the Fermi level in the static crystal's bands, which is crude at 10²¹ per cm³. Phonon drag and polarons are left out, and whether the crystal can be so doped or so heated isn't calculated.", "The remaining notes are on the crystal's structure and ground state.", "The measured crystal that matches it was made under high pressure, and may be only metastable at normal pressure."], "caution": "Some of these results are doubtful; see the notes after them.", "values": {"net_doping_per_cm3": [1e+18, 1e+19, 1e+20, 1e+21], "seebeck_coefficient_microvolt_per_K": {"300 K": [716, 518, 326, 164], "600 K": [807, 622, 424, 232], "900 K": [-240, 452, 466, 273]}, "seebeck_coefficient_with_scattering_by_density_of_states_microvolt_per_K": {"300 K": [615, 418, 226, 75], "600 K": [702, 542, 346, 165], "900 K": [-479, 127, 402, 219]}, "seebeck_coefficient_by_axis_microvolt_per_K": {"a": {"300 K": [675, 477, 283, 112], "600 K": [738, 570, 372, 181], "900 K": [-485, 179, 424, 237]}, "b": {"300 K": [698, 501, 307, 142], "600 K": [802, 613, 416, 228], "900 K": [-217, 475, 473, 282]}, "c": {"300 K": [768, 570, 377, 206], "600 K": [840, 648, 450, 252], "900 K": [-12, 552, 476, 278]}}, "conductivity_over_relaxation_time_1e18_per_ohm_m_s": {"300 K": [0.008, 0.08, 0.78, 6.8], "600 K": [0.0058, 0.057, 0.57, 5.3], "900 K": [0.041, 0.055, 0.45, 4.3]}, "conductivity_over_relaxation_time_by_axis_1e18_per_ohm_m_s": {"a": {"300 K": [0.0075, 0.074, 0.71, 5.0], "600 K": [0.0036, 0.036, 0.35, 2.9], "900 K": [0.045, 0.034, 0.22, 2.0]}, "b": {"300 K": [0.008, 0.08, 0.78, 6.2], "600 K": [0.0051, 0.05, 0.5, 4.5], "900 K": [0.033, 0.047, 0.39, 3.7]}, "c": {"300 K": [0.0086, 0.086, 0.86, 9.3], "600 K": [0.0086, 0.086, 0.86, 8.5], "900 K": [0.045, 0.083, 0.73, 7.1]}}, "undoped_seebeck_coefficient_microvolt_per_K": {"600 K": -452, "900 K": -348}, "undoped_seebeck_coefficient_with_scattering_by_density_of_states_microvolt_per_K": {"600 K": -733, "900 K": -515}, "undoped_seebeck_coefficient_by_axis_microvolt_per_K": {"a": {"600 K": -719, "900 K": -532}, "b": {"600 K": -363, "900 K": -334}, "c": {"600 K": -161, "900 K": -149}}, "undoped_conductivity_over_relaxation_time_1e18_per_ohm_m_s": {"600 K": 0.001, "900 K": 0.045}, "undoped_conductivity_over_relaxation_time_by_axis_1e18_per_ohm_m_s": {"a": {"600 K": 0.0014, "900 K": 0.053}, "b": {"600 K": 0.00075, "900 K": 0.036}, "c": {"600 K": 0.001, "900 K": 0.046}}, "undoped_carriers_of_each_sign_per_cm3": {"600 K": 4.6e+16, "900 K": 2.4e+18}, "fermi_level_below_the_valence_band_top_eV": {"300 K": [-0.15, -0.09, -0.02, 0.05], "600 K": [-0.37, -0.25, -0.13, 0.0], "900 K": [-0.53, -0.43, -0.25, -0.07]}, "conductivity_mass_in_electron_masses": {"300 K": [3.5, 3.5, 3.6, 4.1], "600 K": [4.9, 4.9, 5.0, 5.3], "900 K": [6.3, 6.3, 6.3, 6.6]}, "seebeck_mass_in_electron_masses": {"300 K": [5.6, 5.6, 5.8, 7.0], "600 K": [6.3, 6.3, 6.3, 6.3], "900 K": [5.9, 5.9, 5.9, 5.9]}, "highest_power_factor_over_relaxation_time_1e10_W_per_m_K2_s": {"300 K": 18, "600 K": 29, "900 K": 32}, "doping_at_that_power_factor_per_cm3": {"300 K": 1e+21, "600 K": 1e+21, "900 K": 1e+21}, "seebeck_coefficient_at_that_power_factor_microvolt_per_K": {"300 K": 164, "600 K": 232, "900 K": 273}, "gap_of_these_bands_eV": 0.99}, "structure": {"cell": {"a": 7.265, "b": 5.183, "c": 5.389}, "sites": [["Rh", "8d", 0.1063, 0.2497, 0.0308], ["O", "4c", 0, 0.5511, 0.25], ["O", "8d", 0.1512, 0.1062, 0.3872]], "relaxed_in": "r²SCAN", "starting_structure": "a measured one from the Crystallography Open Database"}, "ground_state": {"method": "r²SCAN", "program": "dft", "energy_above_hull_meV_per_atom": 0, "magnetic_order": "none"}, "notes_on_the_results": {"notes": ["The undoped crystal's own electrons and holes change the coefficient by 10 μV/K or more up to 10¹⁸ per cm³ at 600 K and up to 10¹⁹ at 900 K, and the second set's often at heavier doping and lower temperature too. Those values, of which some even have their sign reversed, hang on the gap, and on giving electrons and holes the same relaxation time. r²SCAN usually makes a gap too narrow. HSE06 gives these bands a gap of 2.53 eV.", "The bands have a gap of 0.99 eV, against a gap of 0.98 eV without spin–orbit coupling.", "Within 0.3 eV of their top, the valence bands have maxima at a point near k = (0, 0.15, 0) (2 valleys), at a point near k = (0.5, 0.5, 0.29) (2 valleys, 0.07 eV lower), at Γ (one valley, 0.10 eV lower), at a point near k = (0.13, 0.5, 0.35) (2 valleys, 0.19 eV lower) and further off at other points. Here k is in the reciprocal axes of the conventional cell. Valleys with a barrier of under 15 meV between them count as one.", "The undoped values hang on the gap, and the coefficient above all on the assumption that electrons and holes have the same relaxation time. At 600 K they hold only for a perfect crystal, since a real one's defects can outnumber so few carriers. At 300 K the gap is too wide for the sums to give them.", "The highest power factor is sought among the dopings of 10¹⁷ to 10²¹ per cm³ that give the coefficient the carriers' own sign, and leave the Fermi level within 0.5 eV of the gap. At 300, 600 and 900 K it is still rising at one of those limits.", "The remaining notes are on the crystal's structure and ground state.", "In our tests on compounds of Rh, Ir, Pd, Pt or Au with oxygen or a halogen, so narrow a gap in r²SCAN was typically 45 to 65% narrower than HSE06's, which may itself be too wide."]}, "run_times": {"this_property": ["r²SCAN+SOC single point with band energies, 3 runs (20 atoms, 96 k-points): from 20 s (bands at 4 k-points) to 60 s (bands at 118 k-points) on 16 vCPUs (AMD EPYC), summing to 1.9 min.", "BoltzTraP2, band interpolation and Boltzmann transport (20 atoms, 22 bands, 143 irreducible k-points): 8 s on 4 vCPUs (Intel Xeon).", "BoltzTraP2, band interpolation and search for valleys (20 atoms, 22 bands, 143 irreducible k-points): 2 s on 4 vCPUs (Intel Xeon).", "Together these used 31 vCPU-minutes."]}}